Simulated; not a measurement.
{"material": "I4/mmm In(110) on P4/mbm YB₄(001)", "family": "joints between two conductors", "design": {"substrate": "YB4", "film": "In", "fit": 1}, "method": "One abrupt interface between two stoichiometric slabs in vacuum, at 0 K, with the film strained to the substrate. Indices are on the axes of each space group's standard setting. Each crystal was relaxed beforehand in r²SCAN+rVV10 in VASP. The learned potential PET-MAD ranked its faces and endings, and with D3 chose the arrangement, and but for magnetic metals and some other magnets set the film's thinning and inner displacements and each slab's far face, which DFT holds as they are. r²SCAN+rVV10 in our DFT code (PAW, 480 eV, dipole correction) relaxed up to 6 Å on each side of the interface, and the same atoms of each slab alone, for up to three pairs of endings. The values are those of the pair with the highest work of separation less the cost of its two cuts, which is the potential's less what the bare slabs gain in DFT.", "check_against_measurements": {"summary": "The works were compared with published values for 30 pairs. The 6 pairs of solid elements, whose values rest on estimated surface energies, were 0.27 J/m² off (root mean square), but the 24 of a metal on a carbide, nitride or boride, mostly measured as liquid drops and then raised by 28% (the median by which the solid metals' calculated surface energies exceed their liquids' measured surface tensions), were 1.3 J/m² too high on average, and their differences hardly beat predicting none (1.15 against 1.26 J/m²). The work functions of 41 faces, nearly all of elements, were 0.31 eV off, and 0.11 eV too low on average. Works between other compounds, and the distance, are unchecked. About a fifth of the library was added after this comparison: most of its magnets, ordered alloys and semimetals, every crystal of over 24 atoms, and those with Pr, Nd or a noble gas.", "properties": {"work of separation": {"bar": "missed, with an error in a change of 1.18 J/m², against a bar of 0.45 and 1.44 for predicting no change", "least_change_taken_as_resolved": "1.45 J/m²"}, "contact potential": {"bar": "missed, with an error in a change of 0.41 eV, against a bar of 0.30 and 0.82 for predicting no change", "least_change_taken_as_resolved": "0.45 eV"}}}, "warnings": ["Nothing tests how far the two crystals would react in time, or whether this interface could be grown. Other faces, endings or oxygen contents can give very different values."], "caution": "Some of these results are doubtful; see the notes after them.", "substrate": {"formula": "YB4", "space_group": "P4/mbm", "face": "(001)", "cells_in_the_ending": 1, "outer_planes_before_relaxing": "Y₄, B₂ at 0.8 Å, B₁₂ at 2.0 Å", "on_the_relaxed_bare_face": "each element's outermost atom lies at a depth of 0.0 Å for Y and 0.5 Å for B", "bare_work_function_eV": 3.27}, "film": {"formula": "In", "space_group": "I4/mmm", "face": "(110)", "cells_in_the_ending": 1, "outer_planes_before_relaxing": "In, In at 2.3 Å", "note": "The lattice lengths are the unstrained crystal's, and the bare levels the strained film's.", "bare_work_function_eV": 4.06}, "fit": "9 cells of In(110) on 2 of YB₄(001), with [1-1-1] along [110], in 100.7 Å² and 165 atoms; the film is strained by +1.1% and +0.2% in the plane and −1.1% along its normal", "values": {"work_of_separation_J_per_m2": 1.98, "shortest_distance_across_A": 2.51, "contact_potential_eV": 0.79}, "standard_errors": {}, "definitions": {"work_of_separation_J_per_m2": "The energy to part the interface into two relaxed slabs, with the film still strained.", "shortest_distance_across_A": "The shortest distance between an atom of the substrate and one of the film.", "contact_potential_eV": "The film's work function less the substrate's, on the bare faces that join."}, "search": ["the learned potential PET-MAD, with D3's dispersion, relaxed 30 placings of 3 pairs of endings, and has a work of separation of 2.00 J/m² for this one", "YB₄ ends, before relaxing and in one cell of its face, in Y₄, B₂ at 0.8 Å, B₁₂ at 2.0 Å"], "other_endings": ["in the same DFT with YB₄ ending in B₂, B₁₂ at 1.2 Å, B₂ at 2.4 Å, which ranks 0.31 J/m² behind: contact potential −0.62 eV and work of separation 1.67 J/m², with a bare work function of 4.68 eV for YB₄ and In–B nearest across (its joined cell's furthest atom, of In, moved 1.96 Å; less sure, for a rearranged joined cell)"], "bonding": "shortest distance across 2.51 Å (In–B, the film's atom first); contacts within 1.17 times their covalent radii and 0.7 Å of both atoms' shortest: In–B 3.0 per nm² at 2.51–2.52 Å, In–Y 18.9 per nm² at 3.13–3.76 Å", "structure": {"cell_A": [[7.096, 7.096, 0.0], [-7.096, 7.096, 0.0], [0.0, 0.0, 35.84]], "symbols": "B B B B B B B B B B B B B B B B Y Y Y Y B B B B B B B B B B B B B B B B Y Y Y Y B B B B B B B B B B B B B B B B Y Y Y Y B B B B B B B B B B B B B B B B Y Y Y Y B B B B B B B B B B B B B B B B Y Y Y Y B B B B B B B B B B B B B B B B Y Y Y Y In In In In In In In In In In In In In In In In In In In In In In In In In In In In In In In In In In In In In In In In In In In In In", "substrate_atoms": 120, "positions_from_the_learned_potential_A": [[7.09, 7.09, 6.69], [3.54, 3.54, 6.69], [-2.95, 7.69, 7.83], [2.94, 6.49, 7.82], [-0.6, 11.24, 7.82], [0.59, 2.95, 7.83], [-0.26, 12.88, 7.63], [0.26, 1.31, 7.63], [1.31, 6.83, 7.63], [-1.32, 7.35, 7.63], [3.29, 4.86, 7.62], [-3.29, 9.33, 7.63], [-2.24, 10.9, 7.62], [2.23, 3.28, 7.63], [7.09, 7.09, 8.76], [3.55, 3.55, 8.76], [-1.33, 9.31, 9.61], [1.33, 4.87, 9.61], [4.88, 5.76, 9.61], [-4.88, 8.42, 9.61], [-7.09, 7.1, 10.41], [3.55, 3.55, 10.41], [-2.93, 7.71, 11.61], [2.93, 6.48, 11.61], [-0.62, 11.26, 11.61], [0.62, 2.93, 11.61], [-0.27, 12.94, 11.61], [0.27, 1.25, 11.61], [1.25, 6.82, 11.61], [-1.25, 7.37, 11.61], [3.27, 4.8, 11.61], [-3.27, 9.4, 11.61], [-2.3, 10.92, 11.61], [2.3, 3.27, 11.61], [0.0, 0.0, 12.8], [3.54, 3.55, 12.79], [-1.3, 9.34, 13.6], [1.29, 4.84, 13.61], [4.84, 5.8, 13.61], [-4.84, 8.39, 13.61], [0.0, 0.01, 14.42], [3.54, 3.55, 14.39], [-2.91, 7.74, 15.59], [2.92, 6.46, 15.59], [-0.64, 11.28, 15.57], [0.63, 2.92, 15.62], [-0.28, 12.96, 15.61], [0.28, 1.24, 15.63], [1.24, 6.81, 15.62], [-1.23, 7.37, 15.61], [3.27, 4.79, 15.59], [-3.27, 9.42, 15.59], [-2.32, 10.93, 15.57], [2.31, 3.28, 15.6], [7.09, 7.1, 16.9], [-3.54, 10.65, 16.85], [-1.31, 9.38, 17.36], [1.34, 4.85, 17.46], [4.85, 5.76, 17.41], [-4.81, 8.4, 17.42], [-0.01, 7.09, 6.69], [3.54, 10.64, 6.69], [4.14, 7.69, 7.83], [-4.15, 6.49, 7.82], [-0.6, 4.14, 7.82], [0.59, 10.04, 7.83], [-0.26, 5.78, 7.63], [0.26, 8.41, 7.63], [-5.79, 6.83, 7.63], [5.78, 7.35, 7.63], [-3.81, 4.86, 7.62], [3.8, 9.33, 7.63], [-2.24, 3.8, 7.62], [2.23, 10.38, 7.63], [-0.0, 7.09, 8.76], [3.55, 10.64, 8.76], [-1.33, 2.22, 9.61], [1.33, 11.97, 9.61], [-2.22, 5.76, 9.61], [2.22, 8.42, 9.61], [0.0, 7.1, 10.41], [-3.55, 3.55, 10.41], [4.17, 7.71, 11.61], [-4.17, 6.48, 11.61], [-0.62, 4.17, 11.61], [0.62, 10.03, 11.61], [-0.27, 5.85, 11.61], [0.27, 8.34, 11.61], [-5.85, 6.82, 11.61], [5.85, 7.37, 11.61], [-3.82, 4.8, 11.61], [3.82, 9.4, 11.61], [-2.3, 3.82, 11.61], [2.3, 10.37, 11.61], [0.0, 7.09, 12.8], [-3.54, 3.55, 12.8], [-1.3, 2.25, 13.62], [1.3, 11.94, 13.61], [-2.25, 5.8, 13.62], [2.25, 8.39, 13.61], [0.0, 7.09, 14.42], [-3.54, 3.55, 14.42], [4.18, 7.73, 15.61], [-4.18, 6.47, 15.6], [-0.63, 4.18, 15.62], [0.63, 10.01, 15.59], [-0.27, 5.86, 15.63], [0.28, 8.33, 15.61], [-5.86, 6.82, 15.62], [5.86, 7.38, 15.62], [-3.83, 4.79, 15.62], [3.83, 9.41, 15.62], [-2.31, 3.83, 15.63], [2.31, 10.37, 15.61], [-0.0, 7.11, 16.89], [3.54, 10.64, 16.89], [-1.27, 2.29, 17.44], [1.27, 11.93, 17.4], [-2.28, 5.84, 17.43], [2.26, 8.37, 17.39], [1.59, 3.24, 29.15], [-3.14, 10.33, 26.84], [1.59, 3.24, 24.53], [-3.34, 10.72, 21.88], [1.29, 2.75, 20.03], [3.96, 5.61, 29.15], [-0.78, 12.7, 26.84], [3.95, 5.61, 24.53], [5.49, 6.41, 21.91], [2.97, 6.37, 19.93], [-0.78, 0.88, 29.15], [-5.51, 7.97, 26.84], [-0.78, 0.88, 24.53], [-5.44, 7.89, 22.35], [6.98, 7.18, 19.42], [-3.14, 7.97, 29.15], [-0.78, 7.97, 26.84], [-3.14, 7.97, 24.53], [-0.71, 8.33, 22.26], [-2.72, 8.39, 20.0], [-0.78, 10.34, 29.15], [1.59, 10.33, 26.84], [-0.78, 10.34, 24.53], [1.31, 10.92, 22.05], [-0.76, 11.2, 19.97], [-5.51, 5.61, 29.15], [-3.14, 5.6, 26.84], [-5.51, 5.61, 24.53], [-2.82, 5.71, 22.28], [-4.56, 6.09, 19.97], [-0.78, 5.61, 29.15], [1.59, 5.6, 26.84], [-0.78, 5.61, 24.53], [1.31, 5.67, 22.29], [-0.97, 4.58, 19.96], [1.59, 7.97, 29.15], [3.96, 7.97, 26.84], [1.59, 7.97, 24.53], [3.35, 8.68, 21.83], [0.08, 7.27, 19.45], [-3.14, 3.24, 29.15], [-0.78, 3.24, 26.84], [-3.14, 3.24, 24.53], [-0.85, 2.96, 22.36], [3.48, 10.48, 19.4]], "relaxed_positions_A": [[7.09, 7.09, 6.69], [3.54, 3.54, 6.69], [-2.95, 7.69, 7.83], [2.94, 6.49, 7.82], [-0.6, 11.24, 7.82], [0.59, 2.95, 7.83], [-0.26, 12.88, 7.63], [0.26, 1.31, 7.63], [1.31, 6.83, 7.63], [-1.32, 7.35, 7.63], [3.29, 4.86, 7.62], [-3.29, 9.33, 7.63], [-2.24, 10.9, 7.62], [2.23, 3.28, 7.63], [7.09, 7.09, 8.76], [3.55, 3.55, 8.76], [-1.33, 9.31, 9.61], [1.33, 4.87, 9.61], [4.88, 5.76, 9.61], [-4.88, 8.42, 9.61], [-7.09, 7.1, 10.41], [3.55, 3.55, 10.41], [-2.93, 7.71, 11.61], [2.93, 6.48, 11.61], [-0.62, 11.26, 11.61], [0.62, 2.93, 11.61], [-0.27, 12.94, 11.61], [0.27, 1.25, 11.61], [1.25, 6.82, 11.61], [-1.25, 7.37, 11.61], [3.27, 4.8, 11.61], [-3.27, 9.4, 11.61], [-2.3, 10.92, 11.61], [2.3, 3.27, 11.61], [-0.0, 0.0, 12.8], [3.54, 3.55, 12.79], [-1.31, 9.34, 13.63], [1.3, 4.85, 13.64], [4.85, 5.79, 13.64], [-4.86, 8.4, 13.64], [-0.0, 0.01, 14.43], [3.53, 3.55, 14.4], [-2.92, 7.73, 15.6], [2.92, 6.46, 15.61], [-0.64, 11.28, 15.59], [0.63, 2.92, 15.63], [-0.29, 12.96, 15.63], [0.28, 1.24, 15.65], [1.23, 6.81, 15.62], [-1.24, 7.37, 15.62], [3.26, 4.79, 15.6], [-3.28, 9.41, 15.6], [-2.32, 10.93, 15.59], [2.31, 3.27, 15.61], [7.08, 7.1, 16.92], [-3.55, 10.65, 16.88], [-1.32, 9.37, 17.34], [1.33, 4.84, 17.46], [4.84, 5.74, 17.42], [-4.82, 8.41, 17.43], [-0.01, 7.09, 6.69], [3.54, 10.64, 6.69], [4.14, 7.69, 7.83], [-4.15, 6.49, 7.82], [-0.6, 4.14, 7.82], [0.59, 10.04, 7.83], [-0.26, 5.78, 7.63], [0.26, 8.41, 7.63], [-5.79, 6.83, 7.63], [5.78, 7.35, 7.63], [-3.81, 4.86, 7.62], [3.8, 9.33, 7.63], [-2.24, 3.8, 7.62], [2.23, 10.38, 7.63], [-0.0, 7.09, 8.76], [3.55, 10.64, 8.76], [-1.33, 2.22, 9.61], [1.33, 11.97, 9.61], [-2.22, 5.76, 9.61], [2.22, 8.42, 9.61], [0.0, 7.1, 10.41], [-3.55, 3.55, 10.41], [4.17, 7.71, 11.61], [-4.17, 6.48, 11.61], [-0.62, 4.17, 11.61], [0.62, 10.03, 11.61], [-0.27, 5.85, 11.61], [0.27, 8.34, 11.61], [-5.85, 6.82, 11.61], [5.85, 7.37, 11.61], [-3.82, 4.8, 11.61], [3.82, 9.4, 11.61], [-2.3, 3.82, 11.61], [2.3, 10.37, 11.61], [-0.0, 7.09, 12.8], [-3.55, 3.55, 12.8], [-1.31, 2.24, 13.65], [1.31, 11.95, 13.65], [-2.25, 5.79, 13.65], [2.24, 8.4, 13.64], [-0.0, 7.08, 14.42], [-3.54, 3.55, 14.43], [4.17, 7.72, 15.62], [-4.18, 6.47, 15.62], [-0.63, 4.18, 15.64], [0.63, 10.01, 15.6], [-0.28, 5.85, 15.64], [0.28, 8.33, 15.61], [-5.86, 6.82, 15.63], [5.85, 7.38, 15.64], [-3.83, 4.79, 15.63], [3.83, 9.41, 15.63], [-2.31, 3.83, 15.64], [2.31, 10.36, 15.62], [-0.01, 7.1, 16.9], [3.54, 10.63, 16.91], [-1.28, 2.28, 17.45], [1.28, 11.94, 17.39], [-2.28, 5.82, 17.43], [2.25, 8.38, 17.37], [1.69, 3.15, 29.37], [-3.04, 10.25, 27.06], [1.69, 3.16, 24.75], [-3.17, 10.54, 22.17], [1.31, 2.63, 20.16], [4.06, 5.52, 29.37], [-0.68, 12.61, 27.06], [4.05, 5.52, 24.75], [5.37, 6.3, 21.89], [3.02, 6.73, 19.96], [-0.68, 0.79, 29.37], [-5.41, 7.88, 27.06], [-0.68, 0.79, 24.75], [-5.38, 7.8, 22.51], [6.99, 7.09, 19.44], [-3.04, 7.88, 29.37], [-0.68, 7.88, 27.06], [-3.04, 7.89, 24.75], [-0.41, 8.54, 22.19], [-2.72, 8.46, 19.99], [-0.68, 10.25, 29.37], [1.69, 10.25, 27.06], [-0.68, 10.25, 24.75], [1.37, 11.21, 22.18], [-0.59, 10.99, 19.97], [-5.41, 5.52, 29.37], [-3.04, 5.52, 27.06], [-5.41, 5.52, 24.75], [-2.39, 6.09, 22.23], [-4.52, 6.08, 20.04], [-0.68, 5.52, 29.37], [1.69, 5.52, 27.06], [-0.68, 5.52, 24.75], [1.31, 5.38, 22.22], [-0.95, 4.52, 19.98], [1.69, 7.88, 29.37], [4.05, 7.88, 27.06], [1.69, 7.89, 24.75], [3.27, 8.86, 22.02], [0.04, 7.23, 19.41], [-3.04, 3.15, 29.37], [-0.68, 3.15, 27.06], [-3.04, 3.16, 24.75], [-0.92, 2.8, 22.4], [3.47, 10.47, 19.41]], "largest_force_eV_per_A": 0.061}, "notes_on_the_results": {"warnings": ["The joined cell has rearranged, moving an atom of In in In by 1.9 Å, and another search could end elsewhere.", "The calculated cell of In differs in shape from its measured one by over 5%, so the fit and the strains may not be the real crystal's.", "In the joined cell, through much of the slab of In, some distances between neighbours have changed by about 0.5 Å beyond any strain, so it may no longer have the structure that is named."]}, "run_times": ["structure search with the learned potential PET-MAD and D3 (165 atoms): 363 s on 16 vCPUs (AMD EPYC).", "r²SCAN+rVV10 relaxation of a slab in our DFT code, 5 runs (45 to 165 atoms): 64 to 304 s each on 16 vCPUs (AMD EPYC, Intel Xeon).", "r²SCAN+rVV10 single point of a slab in our DFT code, 4 runs (45 to 165 atoms): 34 to 630 s each on 16 vCPUs (AMD EPYC, Intel Xeon).", "r²SCAN+rVV10 single point of a slab in our DFT code (120 atoms): 454 s on 16 vCPUs (Intel Xeon)."]}